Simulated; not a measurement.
{"title": "HF breaking the last Si–Si back bond of (*Si)SiHCl₂, on Si(111), with one H on each top Si atom", "sort": "cleavage of the last back bond", "process": "chemical etching, by neutral molecules or atoms in a vacuum, with no ions, light or solvent", "equation": "(*Si)SiHCl₂ + HF(g) → *SiH + SiHCl₂F(g)", "notation": "A star marks an atom that is bound to the rest of the solid, a dot a dangling bond, and (g) one molecule or atom in the gas.", "surface": "Si(111), with one H on each top Si atom. In place of one H, a further Si atom with H, Cl and Cl was bound to the surface.", "molecules": ["HF, hydrogen fluoride"], "series": [{"series": "A molecule breaks one of a surface atom's bonds (the proton's relay: none; the surface: Si(111), with one H on each top Si atom; the site: 1; the bond: to *Si (a back bond); the atom's end groups: HCl₂; the atom's bonds to the solid: 1; the added atom: Si)", "what_changes": "the etchant", "here": "HF"}, {"series": "A molecule breaks one of a surface atom's bonds (the etchant: HF; the surface: Si(111), with one H on each top Si atom; the site: 1; the bond: to *Si (a back bond); the atom's end groups: HCl₂; the atom's bonds to the solid: 1; the added atom: Si)", "what_changes": "the proton's relay", "here": "none"}, {"series": "A molecule breaks one of a surface atom's bonds (the etchant: HF; the proton's relay: none; the surface: Si(111), with one H on each top Si atom; the site: 1; the bond: to *Si (a back bond); the atom's bonds to the solid: 1; the added atom: Si)", "what_changes": "the atom's end groups", "here": "HCl₂"}], "method": {"slab": "The slab was cut from the bulk crystal, with 3 bilayers and an H-capped back. The lowest bilayer and its H are held. For this record DFT relaxed all but the 27 held atoms of the slab's 75 (Si₅₅H₁₈Cl₂), in a periodic cell of 11.53 by 11.53 Å at 120° (1.15 nm²) that is 27.5 Å high. The cell's sides and the held atoms' places were set beforehand, with our DFT code, another plane-wave PAW code.", "dft": "Plane-wave PAW DFT in VASP 6.6.1, with a cutoff of 500 eV, a 2×2 mesh of k-points shifted from Γ by 0.5 and 0.5 of a step, Gaussian smearing of 0.01 eV and a dipole correction. Each gas is one molecule in a box, at the same cutoff. The PAW datasets are VASP's Cl_h, F_GW_new, H_GW and Si, whose projectors are applied in real space on slabs. Structures were converged on r²SCAN+rVV10's own forces, to 0.03 eV/Å unless a doubt says otherwise, by our optimiser, in which a learned potential only chooses the next point. Each energy is then a single point from a fresh start, with its total moment held at a whole number. Where a closed shell on a slab had orbitals that polarise easily, or a narrow gap, a start with opposed moments was tried too, and a triplet if that won, if the gap was narrow or, in r²SCAN+rVV10, if one atom had filled and empty levels close together. A molecule with a small gap was tried at other total moments. Other methods began from r²SCAN+rVV10's moments, and on a slab kept an open shell's total. The lowest state is given, and that search can miss a lower one. The values in HSE06-D3(BJ), rev-vdW-DF2 and RPBE are such single points on r²SCAN+rVV10's structures, and not those methods' own minima or saddles. RPBE has no dispersion term, so can put a state that dispersion binds, as it does a large adsorbed molecule, far too high. Short launches in RPBE start each run, seed its spins, and print the charges of r²SCAN+rVV10's orbitals, which they then hold still. Their energies and forces, of which VASP can warn, aren't used. HSE06's exact exchange is on VASP's coarser grid (PRECFOCK = Fast), which by an estimate puts about 1% of such cases off by 0.02 to 0.05 eV, or over 10% of a small value.", "search": "Paths were searched with the potential PET-MAD (PET-MAD-S 1.6, learned from r²SCAN without spin), with D3(BJ) added. From 1 choice of reacting atoms it relaxed 112 poses with the bonds half made, tried to climb from 17 of them to saddles, and drove the bonds from 10 other starts, and found 21 paths, repeats included. 2 of the lowest paths were then tried in DFT. The record gives one that runs downhill from the gas if there is one, and otherwise the lowest, preferring those without side reactions. Each saddle has a negative curvature in DFT, and was followed down on both sides. A lower path, or another reaction altogether, may exist. Any barrier between the gas and the path's start wasn't searched for in DFT. Beside those counts, a second search from 32 new starts, with another learned potential, offered DFT one further path. The lowest product was also sought by a second search, from new starts.", "clusters": "A value “on a cluster” is the slab's in HSE06-D3(BJ), plus the named method's less HSE06-D3(BJ)'s on H11Cl2FSi5, which is cut from each structure around the reacting atoms, with H on its 9 cut bonds. A gas is its own cluster. Those runs are PySCF's, all-electron and scalar-relativistic (X2C), with density fitting and no counterpoise correction. The functionals are in x2c-TZVPPall with added diffuse functions, and the VV10 and rVV10 terms are evaluated on densities that were converged without them. CCSD(T) is on restricted Hartree–Fock orbitals in x2c-TZVPPall, with a frozen core, and without the empty natural orbitals that MP2 and HSE06 hardly fill. MP2 adds those orbitals and the step to x2c-QZVPPall with diffuse functions, without extrapolating. Whatever the cluster leaves out, such as most of a molecule's binding by dispersion, stays the hybrid's. As a test of the cut, the change from r²SCAN+rVV10 to HSE06-D3(BJ) in the barrier differs by 0.01 eV between cluster and slab, or 1% of that value. In six steps of deposition, ωB97M-V's values on a cluster lay a mean 0.07 eV (6%) from its values on the whole slab in our DFT code, mostly binding more, and 0.19 eV (25%) for one adsorption.", "zero_point_terms": "They are harmonic, from the vibrations of 10 atoms at and around the reacting bonds, with all the others held. DFT's are from central differences of 0.03 Å, which soften the turning of an X–H, so that a free H₂'s or HF's reads up to about 200i cm⁻¹. "}, "known_errors": ["Where 17 saddles from the same search were set against experiments, mostly for small molecules on silicon and metals, r²SCAN+rVV10's energy from the gas was off by 0.38 eV on average (70% of their mean size), and too low in 16. Against seven measured activation energies of eliminations from silanes, halodisilanes and germanes in the gas, r²SCAN+rVV10 with zero-point terms was off by 0.18 eV on average (8%), and missed our mark on the changes between like reactions (0.28 eV off, or about 100% of their mean size). On those molecules ωB97M-V (7%) and CCSD(T) (5%) met our marks. The highest step of one atom's removal didn't predict the measured activation energies of eight whole etches of Si and SiO₂, and missed our mark. Three of those, all by halogens or their atoms, had a stage for which no path to a stable product was found, and the other five were off by 0.8 eV on average (about 80%). These checks, and any counts of repeated searches, are from calculations in our DFT code, another code. The quickest 26 of 28 steps that were searched afresh in both codes had the same sort of outcome, though in one a search found only a part of the path. Their r²SCAN+rVV10 barriers and other energies differed by a mean 0.018 eV (under 2%), and by at most 0.05 eV but for two reaction energies (0.13 and 0.28 eV), whose searches probably found different products. The other 2 weren't compared.", "In a random 44 steps with a whole barrier, a harder search from another seed moved that by a mean 0.04 eV (3%), and lowered no highest saddle by over 0.05 eV, but in two it found only a barrier 0.3 or 0.5 eV (5 or 48%) higher. Of eight with a partial or stray path, it lowered one by 1.05 eV (75% of those barriers' mean). Of 11 with no barrier, it gave a saddle in one. ", "Energies are electronic ones, extrapolated to no smearing, with no zero-point, thermal or entropy terms and no spin–orbit coupling. They hold for this slab and coverage, and the slab's size wasn't varied for this case."], "reacting_bonds": {"mechanism_searched": "The reacting Si atom gains F, and the Si atom from which it parts gains H.", "site_and_mechanism": "directly", "bonds_to_form": ["Si72–F76", "Si46–H77"], "bonds_to_break": ["F76–H77", "Si72–Si46"]}, "outcome": "One saddle was found on the path.", "values": [{"quantity": "barrier", "definition": "The energy of the saddle less that of the path's start.", "eV": {"r²SCAN+rVV10": 1.48, "CCSD(T) on a cluster": 1.83, "HSE06-D3(BJ)": 1.66, "rev-vdW-DF2": 1.46, "RPBE": 1.57, "ωB97M-V on a cluster": 1.7}, "agreement": "The slab's 3 methods with dispersion span 0.20 eV, or 14% of r²SCAN+rVV10's value.", "zero_point_term_to_add_eV": {"r²SCAN+rVV10": -0.11}}, {"quantity": "saddle's energy from the gas", "definition": "The energy of the saddle less that of the reactants apart. It's negative where the saddle lies below the gas's level.", "eV": {"r²SCAN+rVV10": 1.25, "CCSD(T) on a cluster": 1.67, "HSE06-D3(BJ)": 1.47, "rev-vdW-DF2": 1.26, "RPBE": 1.55, "ωB97M-V on a cluster": 1.51}, "agreement": "The slab's 3 methods with dispersion agree on the sign, and span 0.22 eV, or 18% of r²SCAN+rVV10's value. RPBE, without dispersion, has the same sign as r²SCAN+rVV10.", "zero_point_term_to_add_eV": {"r²SCAN+rVV10": -0.06}}, {"quantity": "reverse barrier", "definition": "The energy of the saddle less that of the path's end.", "eV": {"r²SCAN+rVV10": 2.57, "CCSD(T) on a cluster": 2.96, "HSE06-D3(BJ)": 2.53, "rev-vdW-DF2": 2.4, "RPBE": 2.81, "ωB97M-V on a cluster": 2.83}, "agreement": "The slab's 3 methods with dispersion span 0.17 eV, or 7% of r²SCAN+rVV10's value.", "zero_point_term_to_add_eV": {"r²SCAN+rVV10": -0.09}}, {"quantity": "adsorption energy", "definition": "The energy of the path's start less that of the reactants apart. It's negative where the gas binds, before it reacts. Only places near the reacting sites were searched.", "eV": {"r²SCAN+rVV10": -0.23, "CCSD(T) on a cluster": -0.16, "HSE06-D3(BJ)": -0.2, "rev-vdW-DF2": -0.21, "RPBE": -0.02, "ωB97M-V on a cluster": -0.19}, "agreement": "The slab's 3 methods with dispersion agree on the sign, and span 0.03 eV, or 13% of r²SCAN+rVV10's value.", "zero_point_term_to_add_eV": {"r²SCAN+rVV10": 0.05}}, {"quantity": "reaction energy", "definition": "The energy of the products apart less that of the reactants apart. It's negative where the step releases energy. The surface after was relaxed from this path's end, and may not be in its lowest form.", "eV": {"r²SCAN+rVV10": -1.13, "CCSD(T) on a cluster": -1.02, "HSE06-D3(BJ)": -0.76, "rev-vdW-DF2": -0.93, "RPBE": -1.41, "ωB97M-V on a cluster": -1.04}, "agreement": "The slab's 3 methods with dispersion agree on the sign, and span 0.37 eV, or 33% of r²SCAN+rVV10's value. RPBE, without dispersion, has the same sign as r²SCAN+rVV10.", "zero_point_term_to_add_eV": {"r²SCAN+rVV10": 0.02}}, {"quantity": "reaction energy before anything leaves", "definition": "The energy of the path's end less that of the reactants apart.", "eV": {"r²SCAN+rVV10": -1.33, "CCSD(T) on a cluster": -1.28, "HSE06-D3(BJ)": -1.06, "rev-vdW-DF2": -1.15, "RPBE": -1.26, "ωB97M-V on a cluster": -1.31}, "agreement": "The slab's 3 methods with dispersion agree on the sign, and span 0.27 eV, or 20% of r²SCAN+rVV10's value. RPBE, without dispersion, has the same sign as r²SCAN+rVV10.", "zero_point_term_to_add_eV": {"r²SCAN+rVV10": 0.03}}, {"quantity": "desorption energy of what leaves", "definition": "The energy of the products apart less that of the path's end. It includes the surface's relaxation afterwards, and no barrier to it was searched for.", "eV": {"r²SCAN+rVV10": 0.2, "CCSD(T) on a cluster": 0.27, "HSE06-D3(BJ)": 0.31, "rev-vdW-DF2": 0.21, "RPBE": -0.15, "ωB97M-V on a cluster": 0.27}, "agreement": "The slab's 3 methods with dispersion agree on the sign, and span 0.11 eV, or 55% of r²SCAN+rVV10's value. RPBE, without dispersion, has the opposite sign to r²SCAN+rVV10.", "zero_point_term_to_add_eV": {"r²SCAN+rVV10": -0.01}}], "rate_constants": {"about": "log₁₀ of rates in s⁻¹ over one saddle at one site, by harmonic transition-state theory. Each takes its method's energies, and r²SCAN+rVV10's quantum vibrations of the atoms that the zero-point terms cover, with those under 50 cm⁻¹ raised to that. The spread is that of the methods with dispersion. It isn't the whole error, since tunnelling, other paths, anharmonic motion and the other atoms' entropy are left out. None is given where a barrier is too low for the theory, or from a molecule that the method binds by under 3kT. They haven't been checked against measurements, and aren't rates of growth or etching.", "tables": [{"of": "From the gas over the saddle. It's for a free site and an ideal gas at 1 Torr, and holds while adsorbed molecules mostly desorb again. None is given where they would mostly fill the site.", "rates": [{"celsius": 25, "log10_per_second": {"r²SCAN+rVV10": -17.1, "CCSD(T) on a cluster": -24.3, "HSE06-D3(BJ)": -20.8, "rev-vdW-DF2": -17.2, "RPBE": -22.2, "ωB97M-V on a cluster": -21.6}, "spread_in_decades": 7.2}, {"celsius": 250, "log10_per_second": {"r²SCAN+rVV10": -8.6, "CCSD(T) on a cluster": -12.7, "HSE06-D3(BJ)": -10.7, "rev-vdW-DF2": -8.7, "RPBE": -11.5, "ωB97M-V on a cluster": -11.2}, "spread_in_decades": 4.1}, {"celsius": 600, "log10_per_second": {"r²SCAN+rVV10": -4.0, "CCSD(T) on a cluster": -6.4, "HSE06-D3(BJ)": -5.3, "rev-vdW-DF2": -4.0, "RPBE": -5.7, "ωB97M-V on a cluster": -5.5}, "spread_in_decades": 2.4}]}, {"of": "From the path's start over the saddle. The molecule can desorb instead, so this doesn't rank gases by how readily they react.", "rates": [{"celsius": 25, "log10_per_second": {"r²SCAN+rVV10": -11.5, "CCSD(T) on a cluster": -17.5, "HSE06-D3(BJ)": -14.6, "rev-vdW-DF2": -11.2, "RPBE": null, "ωB97M-V on a cluster": -15.2}, "spread_in_decades": 6.3}, {"celsius": 250, "log10_per_second": {"r²SCAN+rVV10": -1.7, "CCSD(T) on a cluster": null, "HSE06-D3(BJ)": -3.4, "rev-vdW-DF2": -1.5, "RPBE": null, "ωB97M-V on a cluster": -3.8}}]}, {"of": "Backwards from the path's end over the saddle. The molecule can desorb instead, so this doesn't rank gases by how readily they react.", "rates": [{"celsius": 25, "log10_per_second": {"r²SCAN+rVV10": -29.8, "CCSD(T) on a cluster": -36.3, "HSE06-D3(BJ)": -29.0, "rev-vdW-DF2": -26.9, "RPBE": null, "ωB97M-V on a cluster": -34.1}, "spread_in_decades": 9.4}, {"celsius": 250, "log10_per_second": {"r²SCAN+rVV10": -11.6, "CCSD(T) on a cluster": -15.4, "HSE06-D3(BJ)": -11.2, "rev-vdW-DF2": -10.0, "RPBE": null, "ωB97M-V on a cluster": -14.1}, "spread_in_decades": 5.4}, {"celsius": 600, "log10_per_second": {"r²SCAN+rVV10": null, "CCSD(T) on a cluster": -4.2, "HSE06-D3(BJ)": -1.7, "rev-vdW-DF2": null, "RPBE": null, "ωB97M-V on a cluster": -3.4}}]}]}, "notes": ["A separate search over sites and conformers found no product of this equation alone that lies more than 0.05 eV below this path's."], "states": {"about": "All of these are r²SCAN+rVV10's, unless a key names another method. An atom's number is its place in the cell, and a bonded neighbour is any atom within about 1.3 times the sum of the covalent radii, which at a saddle can be a mere contact. Energies count from the surface before the step, with any arriving gas far away. An imaginary wavenumber is from DFT's curvature along a direction that the optimiser's model gave, so its size is roughly a lower limit. Stiff vibrations are the harmonic ones above 1300 cm⁻¹, of the atoms around the reacting bonds alone. A slab's gap and edges are those of the whole thin slab at its k-points, surface states and underside included, so they aren't the material's own. Those points omit Γ, so they can overstate even the slab's gap, and serve only to compare states. Where a molecule has no bound empty level, its LUMO is a state of its box. The dipole is the whole cell's, and is positive where its positive end is on top. Bader's charges are left out where their basins were doubtful, and on a slab with covalent bonds between like atoms, where their signs can mislead. Hirshfeld's are on another scale, and are usually several times smaller. ", "in_order": [{"state": "the surface before the step", "is": "a minimum", "lengths_Å": {"Si72–Si46": 2.34}, "stiff_vibrations_per_cm": [2220], "bonded_neighbours_Å": {"Si46": "Si72 2.34, Si37 2.35, Si43 2.35, Si45 2.35", "Si72": "H73 1.48, Cl75 2.05, Cl74 2.05, Si46 2.34"}, "hirshfeld_charges_e": {"Si46": -0.01, "Si72": 0.26}, "gap_eV": {"r²SCAN+rVV10": 1.43, "HSE06-D3(BJ)": 1.85}, "band_edges_from_the_vacuum_eV": {"r²SCAN+rVV10": {"highest_filled": -5.32, "lowest_empty": -3.88}, "HSE06-D3(BJ)": {"highest_filled": -5.6, "lowest_empty": -3.74}}, "dipole_e_Å": -0.16}, {"state": "the arriving gas", "is": "a molecule of HF", "lengths_Å": {"F76–H77": 0.92}, "stiff_vibrations_per_cm": [4055], "bonded_neighbours_Å": {"F76": "H77 0.92", "H77": "F76 0.92"}, "hirshfeld_charges_e": {"F76": -0.22, "H77": 0.22}, "homo_lumo_gap_eV": {"r²SCAN+rVV10": 9.72, "HSE06-D3(BJ)": 10.73}}, {"state": "the path's start", "is": "a minimum", "energy_eV": -0.23, "lengths_Å": {"Si72–F76": 3.99, "Si46–H77": 4.44, "F76–H77": 0.93, "Si72–Si46": 2.34}, "stiff_vibrations_per_cm": [2231, 3844], "bonded_neighbours_Å": {"Si46": "Si72 2.34, Si37 2.35, Si43 2.35, Si45 2.35", "Si72": "H73 1.48, Cl74 2.05, Cl75 2.08, Si46 2.34", "F76": "H77 0.93", "H77": "F76 0.93"}, "hirshfeld_charges_e": {"Si46": -0.01, "Si72": 0.26, "F76": -0.21, "H77": 0.14}, "gap_eV": {"r²SCAN+rVV10": 1.43, "HSE06-D3(BJ)": 1.85}, "dipole_e_Å": -0.2}, {"state": "the saddle", "is": "a saddle", "energy_eV": 1.25, "lengths_Å": {"Si72–F76": 1.93, "Si46–H77": 1.82, "F76–H77": 1.18, "Si72–Si46": 2.57}, "angles_deg": {"H77–F76–Si72": 68, "Si46–Si72–F76": 82, "F76–H77–Si46": 165, "Si72–Si46–H77": 46}, "imaginary_wavenumber_per_cm": 985, "stiff_vibrations_per_cm": [1407, 2117], "bonded_neighbours_Å": {"Si46": "H77 1.82, Si45 2.35, Si43 2.35, Si37 2.36, Si72 2.57", "Si72": "H73 1.49, H77 1.84, F76 1.93, Cl75 2.05, Cl74 2.05, Si46 2.57", "F76": "H77 1.18, Si72 1.93", "H77": "F76 1.18, Si46 1.82, Si72 1.84"}, "hirshfeld_charges_e": {"Si46": 0.01, "Si72": 0.3, "F76": -0.14, "H77": 0.05}, "gap_eV": {"r²SCAN+rVV10": 1.44, "HSE06-D3(BJ)": 1.86}, "dipole_e_Å": -0.32}, {"state": "the path's end", "is": "a minimum", "energy_eV": -1.33, "lengths_Å": {"Si72–F76": 1.58, "Si46–H77": 1.5, "F76–H77": 2.88, "Si72–Si46": 4.29}, "stiff_vibrations_per_cm": [2150, 2328], "bonded_neighbours_Å": {"Si46": "H77 1.50, Si37 2.34, Si45 2.35, Si43 2.35", "Si72": "H73 1.46, F76 1.58, Cl74 2.02, Cl75 2.02", "F76": "Si72 1.58", "H77": "Si46 1.50"}, "hirshfeld_charges_e": {"Si46": 0.06, "Si72": 0.42, "F76": -0.18, "H77": -0.07}, "gap_eV": {"r²SCAN+rVV10": 1.43, "HSE06-D3(BJ)": 1.85}, "dipole_e_Å": -0.14}, {"state": "the surface after the step", "is": "a minimum", "lengths_Å": {"Si46–H77": 1.5}, "stiff_vibrations_per_cm": [2144], "bonded_neighbours_Å": {"Si46": "H77 1.50, Si37 2.35, Si45 2.35, Si43 2.35", "H77": "Si46 1.50"}, "hirshfeld_charges_e": {"Si46": 0.06, "H77": -0.07}, "gap_eV": {"r²SCAN+rVV10": 1.43, "HSE06-D3(BJ)": 1.85}, "band_edges_from_the_vacuum_eV": {"r²SCAN+rVV10": {"highest_filled": -5.05, "lowest_empty": -3.62}, "HSE06-D3(BJ)": {"highest_filled": -5.27, "lowest_empty": -3.42}}, "dipole_e_Å": 0.0}, {"state": "the leaving gas", "is": "a molecule of SiHCl₂F", "lengths_Å": {"Si72–F76": 1.58}, "stiff_vibrations_per_cm": [2313], "bonded_neighbours_Å": {"Si72": "H73 1.46, F76 1.58, Cl74 2.02, Cl75 2.02", "F76": "Si72 1.58"}, "hirshfeld_charges_e": {"Si72": 0.43, "F76": -0.19}, "homo_lumo_gap_eV": {"r²SCAN+rVV10": 8.07, "HSE06-D3(BJ)": 8.74}}]}, "structures": {"about": "Positions in Å of the reacting groups and the atoms that hold them, with the vacuum along +z. The minima and saddles are r²SCAN+rVV10's. The slab is periodic in its plane, so two bonded atoms may be printed a cell apart.", "the path's start": "Si37 5.79 5.56 13.80; Si43 1.92 5.55 13.77; Si45 3.85 2.21 13.77; Si46 3.85 4.44 14.52; Si72 3.71 4.36 16.85; H73 2.44 3.78 17.34; Cl74 5.24 3.30 17.69; Cl75 3.81 6.26 17.68; F76 7.04 6.35 17.78; H77 6.11 6.32 17.84", "the saddle": "Si37 5.78 5.56 13.74; Si43 1.91 5.56 13.79; Si45 3.85 2.20 13.79; Si46 3.85 4.44 14.50; Si72 3.25 4.08 16.97; H73 2.08 3.41 16.33; Cl74 4.01 2.50 18.03; Cl75 2.27 5.53 18.03; F76 4.91 5.04 17.21; H77 4.64 4.89 16.07", "the path's end": "Si37 5.77 5.55 13.75; Si43 1.92 5.55 13.78; Si45 3.85 2.21 13.77; Si46 3.85 4.44 14.52; Si72 2.21 3.70 18.42; H73 1.72 3.18 17.14; Cl74 1.10 2.96 19.94; Cl75 2.15 5.72 18.42; F76 3.71 3.24 18.63; H77 3.89 4.45 16.01"}, "run_times": ["relaxations with the learned potential PET-MAD and D3(BJ) (75 atoms): 35 s on 8 vCPUs (AMD EPYC).", "search for the step's paths with the learned potential PET-MAD and D3(BJ) (77 atoms): 1,888 s on 16 vCPUs (AMD EPYC).", "starts for a second search with the learned potential PET-MAD and D3(BJ) (77 atoms): 359 s on 8 vCPUs (AMD EPYC).", "searches for saddles and their ends with a learned potential, and not DFT (77 atoms): 34 s on one shared H100.", "single points on a second search's paths with the learned potential PET-MAD and D3(BJ) (77 atoms): 45 s on 4 vCPUs (AMD EPYC).", "search for the lowest product with the learned potential PET-MAD and D3(BJ) (77 atoms): 100 s on 16 vCPUs (AMD EPYC).", "first guesses at the step's saddles with the learned potential PET-MAD and D3(BJ) (77 atoms): 289 s on 16 vCPUs (AMD EPYC).", "relaxations with a learned potential, and not DFT (72 atoms): 14 s on one shared H100.", "checks of the proposed structures with the learned potential PET-MAD and D3(BJ) (77 atoms): 33 s on 8 vCPUs (Intel Xeon).", "single points of a molecule or a capped cluster in HSE06-D3(BJ), ωB97M-V, r²SCAN+rVV10, in a triple-zeta basis, in PySCF, 7 runs (2 to 19 atoms): 10 to 160 s each on 8 vCPUs (AMD EPYC).", "CCSD(T) of a molecule or a capped cluster in a triple-zeta basis, with MP2 in a quadruple-zeta one, in PySCF, 4 runs (17 to 19 atoms): 243 to 626 s each on 16 vCPUs (AMD EPYC, Intel Xeon).", "CCSD(T) of a molecule or a capped cluster in a triple-zeta basis, with MP2 in a quadruple-zeta one, in PySCF, 3 runs (2 to 14 atoms): 10 to 54 s each on 8 vCPUs (AMD EPYC)."]}